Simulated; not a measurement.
{"material": "amorphous Hf₆₄Sc₂₈Al₈ oxynitride with 22% N", "nominal_atomic_percent": {"Al": 3.03, "Hf": 24.25, "N": 13.67, "O": 48.45, "Sc": 10.61}, "how_its_cells_were_made": "The learned potential PET-MAD-S 1.6 cooled 6 melts of about 101 atoms (starting temperature 4300 to 4500 K) at 95 to 290 K/ps, with its pressure corrected to DFT's, to 45% of their starting temperature, and then to 300 K in a few ps. VASP, in r²SCAN+rVV10 without spin, then relaxed each glass's atoms and volume at 0 K. Springs kept the hot anions from pairing. So fast a quench leaves more disorder than a real glass has, and the composition may really crystallise or unmix.", "cells": 6, "density": {"method": "The volume that VASP's r²SCAN+rVV10 gave after the learned potential's quench.", "known_error": "It was 4% from the measured density (root mean square) in 45 oxide glasses and dense films.", "g_per_cm3": 7.76}, "thermal_conductivity": {"method": "Calculated by the harmonic theory of Allen and Feldman, in r²SCAN+rVV10 without spin, by our plane-wave PAW DFT code. That relaxed each cell's atoms again at its volume, to 0.003 eV/Å, and found its force constants by perturbation theory, at 500 eV and Γ. They were interpolated to 4×4×4 wavevectors, with the long-ranged forces of the Born charges. A mode's diffusivity sums its couplings to the others by the heat flux, and we gave that sum's delta function a Gaussian's standard deviation of 1.1 to 1.2 meV, which is four spacings of the lower half of the modes. The modes have Bose–Einstein statistics, and the structure is frozen at every temperature. Anharmonicity, the long free paths of sound waves, any electrons' heat and a film's interfaces are left out.", "known_error": "It usually reads low, and it failed its check on films. For about 55 bulk oxide glasses at room temperature, it gave a median 0.8 of the measured value, and 0.65 to 1.1 for eight in ten. About a quarter of those were measured as diffusivities, which we multiplied by our own heat capacities. For 19 oxide and nitride films the median was 0.8 too, but that range was 0.5 to 1.6, and it predicted the changes between one laboratory's films no better than assuming none. In–Zn and In–Ga–Zn oxides read 0.45 to 0.75, and no oxide of Hf or Zr could be checked. Other temperatures are nearly unchecked, and the cold values can be much lower still, as Si₃N₄'s was at 100 K.", "numerical_tests": "In tests on three to fourteen oxide cells each, other k-points, a higher cutoff or HSE06 moved the value at 300 K by under 2%. Twice the atoms moved Al₂O₃'s by 2%, and SiO₂'s by −1 ± 8%. VASP's force constants, with our own sum, agreed within 3% in two cells.", "cautions": ["Some of these results are doubtful; see the notes after them."], "at_300_k_w_per_m_k": 0.82, "its_standard_error_over_the_cells": 0.01, "by_cell_at_300_k_w_per_m_k": {"1": 0.811, "2": 0.832, "3": 0.862, "4": 0.783, "5": 0.831, "6": 0.799}, "thermal_diffusivity_at_300_k_mm2_per_s": 0.331, "by_temperature_w_per_m_k": {"100 K": 0.388, "150 K": 0.546, "200 K": 0.667, "250 K": 0.756, "300 K": 0.82, "400 K": 0.9, "500 K": 0.944, "600 K": 0.971}, "notes_on_the_results": {"cautions": ["In cell 3, some interpolated modes away from Γ are imaginary, and are left out."]}}, "minimum_thermal_conductivity": {"method": "Cahill and Pohl's formula, for comparison, with the speeds of sound from Voigt's averages of VASP's r²SCAN+rVV10 elastic constants. For those a learned potential proposed how the ions follow a strain.", "known_error": "For about 75 oxides and nitrides, the value at 300 K was a median 1.0 times the measured one, and 0.7 to 1.6 for eight in ten. Such cells' Young's moduli average about a fifth under the measured ones, so the speeds are probably a tenth low.", "longitudinal_and_transverse_speeds_km_per_s": [5.26, 2.75], "at_300_k_w_per_m_k": 0.98, "at_high_temperature_w_per_m_k": 1.1}, "thermodynamics": {"method": "Our harmonic sums over the same r²SCAN+rVV10 modes of our DFT code, at constant volume.", "known_error": "They weren't checked against measurements. They leave out anharmonicity, expansion, the glass transition and the configurational entropy.", "heat_capacity_j_per_g_k": {"100 K": 0.128, "150 K": 0.196, "200 K": 0.249, "250 K": 0.29, "300 K": 0.319, "400 K": 0.357, "500 K": 0.379, "600 K": 0.392}, "vibrational_entropy_at_300_k_j_per_k_and_mole_of_atoms": 19.4, "zero_point_energy_mev_per_atom": 69.6}, "vibrations": {"method": "Our sums over the same harmonic r²SCAN+rVV10 modes and Allen–Feldman diffusivities of our DFT code, with the cells pooled. A participation ratio is 1 where all atoms share a mode's energy equally.", "known_error": "They weren't checked against measurements. In four cells of various glasses, VASP's wavenumbers agreed within about 5 cm⁻¹ (root mean square). So small a cell describes the lowest band poorly, and overstates a localised mode's participation ratio.", "columns": ["per cent of the modes", "their mean diffusivity in mm²/s", "per cent of the conductivity at 300 K", "their mean participation ratio at Γ", "per cent of the infrared intensity at Γ, by the Born charges of every cell"], "by_wavenumber_per_cm": {"0 to 50": [1.4, 0.936, 5.3, 0.15, 0.2], "50 to 100": [7.5, 0.483, 14.4, 0.22, 0.7], "100 to 150": [9.7, 0.364, 13.9, 0.24, 1.3], "150 to 200": [8.3, 0.334, 10.6, 0.31, 2.7], "200 to 250": [7.4, 0.28, 7.6, 0.35, 4.7], "250 to 300": [7.4, 0.286, 7.4, 0.35, 9.0], "300 to 350": [7.3, 0.288, 7.0, 0.35, 11.9], "350 to 400": [7.4, 0.314, 7.2, 0.36, 15.5], "400 to 450": [7.4, 0.31, 6.6, 0.36, 14.0], "450 to 500": [7.2, 0.293, 5.6, 0.33, 11.6], "500 to 550": [6.7, 0.277, 4.5, 0.31, 8.3], "550 to 600": [5.2, 0.265, 3.1, 0.28, 6.8], "600 to 650": [4.4, 0.259, 2.3, 0.28, 3.7], "650 to 700": [3.6, 0.291, 1.9, 0.26, 3.0], "700 to 750": [3.5, 0.26, 1.5, 0.22, 2.4], "750 to 800": [2.9, 0.194, 0.8, 0.16, 1.8], "800 to 850": [1.6, 0.12, 0.2, 0.09, 1.2], "850 to 900": [0.7, 0.073, 0.1, 0.04, 0.8], "900 to 950": [0.2, 0.038, 0.0, 0.03, 0.3], "950 to 1000": [0.1, 0.006, 0.0, 0.02, 0.1]}}, "dielectric_response": {"method": "Perturbation theory in r²SCAN+rVV10 by our DFT code, on a shifted 2×2×2 mesh, with the ions' part from the harmonic modes at Γ. One soft mode can dominate that part in a cell, so these are medians over every cell.", "known_error": "These weren't themselves checked against measurements. In 356 oxide cells both constants were a median 2% above those of a method in VASP, whose static constant erred by about 25% against measured oxides. That one was 1.6 to 1.8 times too high for five of nine films with much La or Zr, and only 0.4 to 0.6 of the four highest measured constants, those of Nb₂O₅, SrTa₂O₆, LaLuO₃ and a bismuth borate.", "electronic_dielectric_constant": 4.84, "static_dielectric_constant": 21.2, "mean_born_charges_e": {"Al": 2.83, "Hf": 4.83, "N": -3.13, "O": -2.55, "Sc": 3.81}}, "notes_on_the_results": {"remarks": ["1 of the 6 melts showed Bragg peaks at first, and ended amorphous only when cooled again, faster."]}, "run_times": ["r²SCAN+rVV10 relaxation, perturbation theory with a field and Allen–Feldman sums in our DFT code, 6 runs (98 to 103 atoms): 723 to 1,016 s each on 16 vCPUs (AMD EPYC)."]}